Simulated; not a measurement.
{"formula": "InCl3", "space_group": "C2/m", "property": "band gap", "method": {"name": "HSE06, without phonons or spin–orbit coupling, but for the values that name the coupling", "program": "dft", "known_error": "In our tests on ten ionic halides to which it gave 4 to 6 eV, HSE06 was 1.1 to 2.6 eV narrower than the measured band gap."}, "notes": ["Coordinates of k are in the reciprocal axes of the conventional cell."], "values": {"band_gap_eV": 4.92, "gap_type": "indirect", "valence_top_at": "zone-boundary point k = (0, 1, 0)", "conduction_bottom_at": "Γ", "least_direct_gap_eV": 4.97, "least_direct_gap_at": "Γ", "band_gap_with_spin_orbit_eV": 4.92}, "structure": {"cell": {"a": 6.413, "b": 11.092, "c": 6.277, "beta": 109.52}, "sites": [["In", "4g", 0, 0.1664, 0], ["Cl", "4i", 0.2269, 0, 0.2457], ["Cl", "8j", 0.2458, 0.1751, 0.758]], "relaxed_in": "r²SCAN+rVV10", "starting_structure": "a calculated one from the Materials Cloud three-dimensional crystals database, as copied in the data set Massive Atomic Diversity"}, "ground_state": {"method": "r²SCAN+rVV10", "program": "dft", "energy_above_hull_meV_per_atom": 0, "band_gap_eV": 4.09, "magnetic_order": "none"}, "notes_on_the_results": {"notes": ["Spin–orbit coupling doesn't change the gap in r²SCAN on this structure, and so is taken not to change HSE06's."]}, "run_times": {"this_property": ["HSE06 single point with band energies (8 atoms, 3×3×3 k-mesh, bands at 7 k-points): 15 s on 16 vCPUs (AMD EPYC).", "r²SCAN single point, 2 runs (8 atoms): 7 s (40 k-points) and 13 s (192 k-points) on 4 vCPUs (AMD EPYC).", "r²SCAN single point with band energies, 2 runs (8 atoms, 40 k-points): 9 s (bands at 20 k-points) and 17 s (bands at 118 k-points) on 4 vCPUs (AMD EPYC).", "r²SCAN+SOC single point with band energies (8 atoms, 40 k-points, with a search for the band edges over many further k-points): 11 s on 16 vCPUs (AMD EPYC).", "Together these used 10 vCPU-minutes.", "Of these, the runs added for a study of the band edges with spin–orbit coupling (methods run: r²SCAN, r²SCAN+SOC) used 6.0 vCPU-minutes.", "A calculation may also rest on runs that weren't added for it."]}}